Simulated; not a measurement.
{"formula": "Mo3Si", "space_group": "Pm-3n", "property": "relaxed structure and ground state", "method": {"name": "vdW-DF-cx", "program": "VASP 6.6.1", "in_general": "The crystal is relaxed with density functional theory in VASP, a plane-wave PAW code, using vdW-DF-cx, a nonlocal van der Waals functional, with spin. DFT starts from a learned potential's guess (PET-MAD or PET-OMat) where that lies near the starting structure, and from the starting structure too where the guess goes far. A few collinear magnetic orders are tried wherever a moment survives, and the relaxation keeps the starting symmetry unless such an order lowers it. All this is at 0 K, for perfectly ordered crystals, without zero-point energy, spin–orbit coupling or a Hubbard U. VASP gives the energies, forces and stresses, and our own optimiser moves the atoms and the cell, with the stress corrected for the finite cutoff."}, "structure": {"cell": {"a": 4.873}, "sites": [["Mo", "6c", 0.25, 0, 0.5], ["Si", "2a", 0, 0, 0]], "relaxed_in": "vdW-DF-cx", "starting_structure": "a measured one from the Crystallography Open Database", "before_relaxation": {"space_group": "Pm-3n", "cell": {"a": 4.889}, "sites": [["Mo", "6c", 0.25, 0, 0.5], ["Si", "2a", 0, 0, 0]]}}, "values": {"volume_Å3_per_atom": 14.46, "density_g_per_cm3": 9.07, "formation_energy_eV_per_atom": -0.338, "band_gap_eV": 0.0, "magnetic_order": "none"}, "measured": ["Measured at an unlisted temperature: a = 4.889 Å (Dopovidi Akademii Nauk Ukrains'koi RSR, Seriya A: Fiziko-Tekhnichni ta Matematichni Nauki, page 553, 1970; COD 1539541). The relaxed volume is 1.0% smaller."], "notes_on_the_results": {"notes": ["Relaxed Mo₃Si: space group Pm-3n, 8 atoms in the primitive cell, 14.46 Å³ per atom, 9.07 g/cm³", "Neighbours: Mo has 10 Mo (2 at 2.44 and 8 at 2.98 Å) and 4 Si at 2.72 Å. Si has 12 Mo at 2.72 Å [icosahedron].", "Formation energy: −0.338 eV per atom, from bcc Mo (space group Im-3m) and Si (space group Fd-3m).", "Magnetism: no moments. No lower state came from starting with parallel spins.", "Band gap (vdW-DF-cx): none, so it is a metal. The density of states at the Fermi level, averaged over about 0.1 eV, is 0.43 per eV per atom."]}, "run_times": {"this_calculation": ["VASP, vdW-DF-cx single point, 4 runs (8 atoms): from 27 s (256 k-points, light settings) to 50 s (256 k-points, spin-polarised, light settings) on 16 vCPUs, summing to 2.5 min.", "The learned potential PET-OMat, finite-difference Hessian to precondition DFT's relaxation (8 atoms): 9 s on 4 vCPUs (AMD EPYC).", "VASP, vdW-DF-cx relaxation (8 atoms, 256 k-points, 3 steps): 93 s on 16 vCPUs (AMD EPYC).", "VASP, vdW-DF-cx single point with band energies (8 atoms, 500 k-points, bands at 72 k-points): 86 s on 16 vCPUs (AMD EPYC).", "Together these used 88 vCPU-minutes."]}}